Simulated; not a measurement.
{"material": "amorphous SiO₂/largely crystalline HfO₂ with an oxide layer of 50% Ag and 50% Sn", "family": "dipole layers between amorphous silica and largely crystalline hafnia", "design": {"dopant": "Ag", "codopant": "Sn", "share": 50}, "added_cations_1e14_per_cm2": {"Ag": 3.63, "Sn": 3.63}, "method": "Learned potentials made this structure. NEP89 quenched the two films, and PET-MAD relaxed them, and then, with every mass set to 25 u, melted the middle of the stack at 5000 K, held it at 3200 K for 4.5 ps, cooled it to 1400 K in 9 ps and then to 100 K, and relaxed it. r²SCAN at 500 eV (PAW, Γ point, dipole correction) then relaxed it for up to 12 steps, towards 0.12 eV/Å. Atoms tagged 0 stayed where the potentials put them, and those tagged 2 moved as one body. The undoped stacks' and crystalline oxides' values were calculated beforehand in the DFT code, with the same PAW files. A threshold shift is the vacuum step of a blank, which is the same stack with a layer of HfO₂, less this stack's.", "check_against_measurements": "This method missed its check: for six elements, differences between mean shifts were 0.32 V off, where 0.25 was allowed and predicting no change gives 0.44. That supports a large change's direction, and not its size. The other quantities are unchecked. No measured shift was compared for Ag. No measured shift was compared for Sn.", "limits": "There is no silicon channel, gate metal or fixed charge, and the layer was put at the interface by hand. The potentials have no explicit long-range electrostatics. PET-MAD's energies favour large dipoles more than r²SCAN's do, so it probably exaggerates differences between layers. The slab's free faces can set its gap. The melt's height is fixed by an assumed volume for each oxide, which the added thickness mostly repeats.", "note": "This is one small glass. Its step scatters from glass to glass by 0.6 to 1.2 V, depending on the layer, so only the mean of many is a prediction. A state's shares are as the DFT code divides it among the atoms, and another division would give other shares.", "zero_of_the_shifts": "The blank only adds HfO₂ to HfO₂, which should shift nothing, yet its vacuum step lies 0.26 ± 0.05 V from that of the stack with no layer, for an unknown cause. So the zero of these shifts is unsure by about that much, and those from the blank were mostly more negative than the measured ones.", "threshold_shift_of_all_cells_V": {"mean": -0.548, "standard_error": 0.089, "cells": 108, "mean_from_the_stack_with_no_layer": -0.274}, "r2SCAN": {"vacuum_step_hafnia_less_silica_eV": 0.417, "slab_gap_eV": 1.946, "highest_filled_state_shares": {"O": 0.95, "Si": 0.0, "Hf": 0.04, "Sn": 0.0, "Ag": 0.0}, "lowest_empty_state_shares": {"O": 0.55, "Si": 0.07, "Hf": 0.01, "Sn": 0.32, "Ag": 0.04}, "threshold_shift_V": -2.01, "largest_force_left_eV_per_angstrom": 0.04, "dopants": {"Ag": {"effective_coordination_number": 3.57, "oxygen_bond_angstrom": 2.29, "share_of_its_oxygens_on_Si": 0.6, "share_of_its_oxygens_on_Hf": 0.67}, "Sn": {"effective_coordination_number": 4.39, "oxygen_bond_angstrom": 1.995, "share_of_its_oxygens_on_Si": 0.41, "share_of_its_oxygens_on_Hf": 0.59}}, "Si_O_Si_bridges": 40, "oxygens_on_one_Si": 16, "O_O_bonds": 0}, "structure_from_the_learned_potentials": {"cell_angstrom": [10.5, 10.5, 29.0], "elements": "O O O Si O Si O Si O O O Si Si O Si O Si O O Si O O O Si Si O O O Si Si O Si O Si O Si O Si O Si O O Si O Si O O O O Si O O O O O O O O O O Si O Si O Si O O O O O Si O O O O O Hf O Hf Hf Hf Hf O O O O Hf O O Hf O O Hf O O Hf O O Hf O O O Hf O O O O Hf O Hf Hf O O O Hf O Hf O Hf O Hf O O Hf O O O O O O O O O O Hf Hf O Hf O Hf O O Hf O Sn O O Sn Ag O O O O O Sn O Ag Ag Ag O O Sn", "tags": "000101100101110000010110110111000110101010011011010010101100001101010001111121112211212122222212221121112121221222111212111222212112112122122112111111111111111111", "positions_angstrom": [[5.747, 2.725, 7.704], [1.735, 3.892, 5.735], [0.318, 4.396, 7.882], [6.122, 3.19, 9.229], [6.294, 5.914, 7.564], [4.286, 1.528, 13.239], [10.39, 5.069, 10.556], [0.259, 4.372, 6.254], [9.318, 0.576, 5.474], [3.798, 5.567, 15.495], [5.131, 6.697, 5.468], [9.726, 8.298, 11.287], [0.989, 4.882, 9.314], [0.623, 1.332, 12.383], [8.843, 1.992, 6.134], [10.344, 5.91, 5.851], [7.461, 5.685, 8.666], [9.013, 8.357, 6.114], [1.593, 8.544, 7.838], [6.762, 7.926, 10.615], [6.5, 4.325, 5.513], [5.727, 8.861, 9.777], [10.05, 9.636, 12.164], [5.953, 2.95, 6.115], [1.655, 7.908, 9.3], [6.132, 7.653, 12.052], [3.918, 0.04, 8.7], [9.535, 4.587, 13.143], [2.479, 9.319, 18.585], [4.278, 8.96, 9.047], [9.634, 3.344, 5.644], [9.035, 6.769, 6.316], [1.346, 0.962, 8.506], [10.494, 5.472, 12.217], [7.019, 3.435, 12.575], [6.416, 5.857, 5.935], [0.337, 8.303, 10.122], [2.049, 9.017, 6.355], [6.629, 2.049, 10.284], [10.226, 0.905, 8.537], [7.051, 6.46, 9.995], [4.352, 7.884, 7.807], [3.193, 3.701, 6.463], [1.706, 6.313, 9.124], [5.496, 6.651, 13.148], [0.735, 9.336, 5.498], [3.041, 8.425, 9.996], [6.729, 5.97, 13.961], [9.304, 1.963, 7.703], [6.908, 1.965, 11.927], [8.743, 6.346, 7.888], [9.842, 10.011, 7.81], [3.971, 8.841, 18.219], [4.4, 3.028, 5.55], [8.238, 8.591, 10.722], [3.531, 5.275, 6.944], [4.97, 4.067, 9.926], [3.38, 0.2, 13.169], [7.236, 1.981, 5.799], [2.794, 10.474, 6.462], [9.833, 9.723, 6.21], [7.792, 6.409, 5.36], [9.809, 0.715, 11.704], [8.327, 1.176, 12.144], [3.943, 6.858, 6.571], [9.788, 0.958, 10.088], [7.516, 4.09, 8.983], [9.896, 7.008, 12.224], [2.828, 7.73, 5.757], [3.059, 2.506, 7.586], [2.815, 0.906, 7.815], [5.711, 1.1, 12.569], [6.078, 10.379, 16.588], [9.121, 8.937, 16.067], [4.292, 5.653, 12.514], [7.844, 2.196, 14.911], [0.452, 5.604, 23.209], [2.454, 0.416, 19.07], [9.133, 9.138, 18.105], [0.508, 1.79, 19.37], [2.203, 8.269, 22.105], [7.45, 5.605, 23.209], [6.072, 3.884, 15.644], [1.761, 8.318, 13.942], [7.452, 6.857, 21.626], [7.343, 7.872, 17.846], [9.201, 8.268, 22.108], [4.576, 1.939, 14.799], [7.449, 4.133, 21.822], [5.698, 3.018, 22.112], [0.45, 9.384, 21.822], [9.199, 4.457, 23.637], [7.452, 0.353, 23.215], [7.449, 1.607, 21.634], [1.477, 5.464, 18.248], [0.451, 0.352, 23.216], [5.706, 9.706, 23.637], [2.201, 4.455, 23.639], [7.82, 4.093, 14.384], [2.218, 2.828, 19.965], [7.454, 9.386, 21.818], [10.284, 0.15, 18.635], [7.168, 1.506, 19.618], [6.992, 5.144, 18.414], [5.696, 1.649, 23.588], [5.955, 7.98, 20.006], [2.199, 6.897, 23.577], [8.655, 3.996, 18.182], [5.701, 6.9, 23.579], [3.95, 5.605, 23.208], [2.637, 6.486, 14.086], [3.947, 4.132, 21.819], [9.199, 9.704, 23.64], [9.202, 1.647, 23.588], [6.384, 1.82, 16.148], [1.863, 8.305, 19.753], [0.563, 8.424, 15.834], [2.198, 1.645, 23.59], [0.488, 6.705, 19.39], [5.698, 4.459, 23.634], [5.854, 9.256, 18.417], [7.662, 10.217, 18.977], [5.349, 0.443, 19.433], [2.199, 3.015, 22.114], [0.45, 6.856, 21.624], [3.951, 6.858, 21.624], [2.203, 9.703, 23.635], [10.389, 7.544, 17.705], [9.203, 6.898, 23.581], [5.677, 2.869, 20.029], [9.314, 5.453, 19.445], [0.451, 1.605, 21.632], [0.094, 3.113, 17.9], [4.456, 7.575, 13.995], [9.199, 3.017, 22.113], [3.946, 1.915, 19.387], [3.948, 1.606, 21.632], [5.704, 8.269, 22.105], [9.057, 2.613, 19.905], [3.953, 0.352, 23.215], [3.955, 9.385, 21.821], [4.448, 2.503, 17.462], [7.516, 6.711, 19.527], [0.451, 4.132, 21.822], [1.494, 10.361, 13.503], [7.443, 2.347, 17.784], [9.18, 4.585, 16.219], [0.767, 4.637, 16.596], [7.776, 7.536, 15.18], [2.12, 3.907, 9.946], [1.072, 6.336, 15.399], [1.999, 3.44, 15.636], [1.769, 9.164, 17.147], [3.586, 2.776, 12.494], [3.954, 3.63, 15.88], [0.515, 10.339, 15.104], [8.957, 3.352, 10.749], [5.771, 6.13, 16.721], [5.187, 9.025, 15.307], [1.621, 5.459, 12.536], [9.178, 8.018, 19.928], [3.528, 4.267, 11.274]]}, "structure_after_r2SCAN": {"cell_angstrom": [10.5, 10.5, 29.0], "elements": "O O O Si O Si O Si O O O Si Si O Si O Si O O Si O O O Si Si O O O Si Si O Si O Si O Si O Si O Si O O Si O Si O O O O Si O O O O O O O O O O Si O Si O Si O O O O O Si O O O O O Hf O Hf Hf Hf Hf O O O O Hf O O Hf O O Hf O O Hf O O Hf O O O Hf O O O O Hf O Hf Hf O O O Hf O Hf O Hf O Hf O O Hf O O O O O O O O O O Hf Hf O Hf O Hf O O Hf O Sn O O Sn Ag O O O O O Sn O Ag Ag Ag O O Sn", "tags": "000101100101110000010110110111000110101010011011010010101100001101010001111121112211212122222212221121112121221222111212111222212112112122122112111111111111111111", "positions_angstrom": [[5.747, 2.725, 7.704], [1.735, 3.892, 5.735], [0.318, 4.396, 7.882], [6.117, 3.2, 9.209], [6.294, 5.914, 7.564], [4.127, 1.508, 13.035], [10.275, 5.141, 10.447], [0.259, 4.372, 6.254], [9.318, 0.576, 5.474], [3.545, 5.595, 15.283], [5.131, 6.697, 5.468], [9.695, 8.35, 11.226], [0.938, 4.913, 9.302], [0.464, 1.453, 12.366], [8.843, 1.992, 6.134], [10.344, 5.91, 5.851], [7.461, 5.685, 8.666], [9.013, 8.357, 6.114], [1.593, 8.544, 7.838], [6.762, 7.972, 10.549], [6.5, 4.325, 5.513], [5.763, 8.903, 9.676], [10.018, 9.685, 12.089], [5.953, 2.95, 6.115], [1.672, 7.907, 9.302], [6.057, 7.753, 11.957], [3.918, 0.04, 8.7], [9.364, 4.603, 12.971], [2.192, 9.343, 18.306], [4.284, 8.97, 9.035], [9.634, 3.344, 5.644], [9.035, 6.769, 6.316], [1.346, 0.962, 8.506], [10.351, 5.516, 12.115], [6.89, 3.431, 12.371], [6.416, 5.857, 5.935], [0.349, 8.306, 10.104], [2.049, 9.017, 6.355], [6.522, 1.983, 10.192], [10.226, 0.905, 8.537], [7.05, 6.482, 9.979], [4.352, 7.884, 7.807], [3.193, 3.701, 6.463], [1.73, 6.311, 9.12], [5.336, 6.714, 12.968], [0.735, 9.336, 5.498], [3.06, 8.422, 9.988], [6.527, 5.967, 13.765], [9.304, 1.963, 7.703], [6.79, 1.922, 11.835], [8.743, 6.346, 7.888], [9.842, 10.011, 7.81], [3.678, 8.857, 17.932], [4.4, 3.028, 5.55], [8.228, 8.651, 10.616], [3.531, 5.275, 6.944], [4.96, 4.128, 9.815], [3.195, 0.208, 12.835], [7.236, 1.981, 5.799], [2.794, 10.474, 6.462], [9.833, 9.723, 6.21], [7.792, 6.409, 5.36], [9.705, 0.759, 11.677], [8.183, 1.104, 12.063], [3.943, 6.858, 6.571], [9.745, 0.978, 10.059], [7.516, 4.09, 8.983], [9.764, 7.052, 12.158], [2.828, 7.73, 5.757], [3.059, 2.506, 7.586], [2.815, 0.906, 7.815], [5.585, 1.065, 12.473], [5.821, 10.416, 16.332], [8.837, 9.018, 15.781], [4.158, 5.752, 12.269], [7.588, 2.212, 14.7], [0.129, 5.645, 22.906], [2.155, 0.436, 18.779], [8.822, 9.197, 17.828], [0.208, 1.816, 19.088], [1.88, 8.31, 21.801], [7.128, 5.646, 22.906], [5.781, 3.894, 15.358], [1.588, 8.406, 13.769], [7.13, 6.898, 21.322], [7.041, 7.897, 17.545], [8.878, 8.309, 21.804], [4.27, 1.897, 14.606], [7.127, 4.174, 21.518], [5.375, 3.058, 21.808], [0.128, 9.424, 21.518], [8.877, 4.498, 23.333], [7.13, 0.394, 22.912], [7.126, 1.648, 21.33], [1.191, 5.511, 17.961], [0.128, 0.393, 22.912], [5.383, 9.746, 23.333], [1.878, 4.496, 23.336], [7.594, 4.118, 14.241], [1.902, 2.863, 19.654], [7.131, 9.427, 21.515], [10.001, 0.18, 18.334], [6.845, 1.535, 19.338], [6.717, 5.169, 18.11], [5.373, 1.69, 23.284], [5.646, 7.994, 19.699], [1.876, 6.938, 23.274], [8.378, 4.023, 17.937], [5.378, 6.941, 23.276], [3.627, 5.646, 22.904], [2.425, 6.57, 13.91], [3.625, 4.173, 21.516], [8.876, 9.745, 23.336], [8.88, 1.688, 23.284], [6.106, 1.847, 15.92], [1.558, 8.336, 19.458], [0.267, 8.442, 15.591], [1.876, 1.686, 23.287], [0.186, 6.747, 19.107], [5.376, 4.5, 23.33], [5.552, 9.278, 18.155], [7.358, 10.248, 18.705], [5.044, 0.475, 19.142], [1.876, 3.056, 21.811], [0.128, 6.897, 21.321], [3.628, 6.898, 21.32], [1.881, 9.744, 23.331], [10.078, 7.583, 17.411], [8.881, 6.939, 23.278], [5.364, 2.902, 19.726], [9.027, 5.49, 19.166], [0.128, 1.646, 21.329], [-0.196, 3.139, 17.588], [4.272, 7.619, 13.794], [8.876, 3.058, 21.81], [3.634, 1.94, 19.127], [3.625, 1.647, 21.329], [5.381, 8.31, 21.802], [8.758, 2.656, 19.602], [3.63, 0.393, 22.911], [3.633, 9.426, 21.517], [4.169, 2.539, 17.2], [7.219, 6.737, 19.241], [0.128, 4.173, 21.519], [1.372, 10.46, 13.444], [7.155, 2.393, 17.523], [8.895, 4.626, 15.939], [0.491, 4.657, 16.326], [7.534, 7.532, 15.003], [2.026, 3.888, 9.908], [0.801, 6.365, 15.129], [1.741, 3.487, 15.342], [1.504, 9.167, 16.86], [3.517, 2.796, 12.289], [3.687, 3.647, 15.627], [0.245, 10.419, 14.931], [8.903, 3.351, 10.832], [5.41, 6.211, 16.521], [5.0, 9.086, 15.03], [1.469, 5.513, 12.407], [8.869, 8.052, 19.617], [3.498, 4.3, 11.115]]}, "run_times": ["melt and quench of 2 cells with the learned potential PET-MAD, 64 runs (162 atoms): 2,588 to 4,811 s each on 4 vCPUs (AMD EPYC, Intel Xeon).", "r²SCAN relaxation, 127 runs (162 atoms): 123 to 1,212 s each on 16 vCPUs (AMD EPYC, Intel Xeon).", "HSE06 single point, 3 runs (162 atoms): 427 to 565 s each on 16 vCPUs (AMD EPYC)."]}